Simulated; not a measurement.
{"molecule": "Y(NH2)(NMe2)2", "what": "The cross section and rate for the ionisation of amidobis(dimethylamido)yttrium by electrons, with its polarisability, in the gas", "formula": "C4H14N3Y", "ligands": {"NH2": "amido", "NMe2": "dimethylamido"}, "about": "Each species is calculated as one molecule in vacuum, in its lowest form found. Molecules are chosen to fill series, and some have never been made.", "series": ["The ions of M(NH2)(NMe2)2, in the gas", "The ions of Y(NMe2)2X, in the gas", "The ions of Y(NH2)X2, in the gas", "The ions of Y(NH2)₃₋ₙ(NMe2)ₙ, in the gas"], "method": {"structure": "The lowest form found of the neutral, a singlet, from starts that the learned potential OrbMol-v2 proposed. It was relaxed in ωB97X-D3(BJ), in PySCF.", "cross_section": "The binary-encounter-Bethe (BEB) model of Kim and Rudd (Phys. Rev. A 50, 3954), a formula with no fitted constant, on the binding and kinetic energies of Hartree–Fock orbitals from PySCF 2.15.1. Those are in def2-TZVP. The level with the largest share (70%) of the orbital that ωB97X-D3(BJ)'s ion lacks is moved to ωB97M-V's vertical ionisation energy, as is any that lies above that, and the others keep Hartree–Fock's energies, which are often too deep. The rates depend strongly on those levels, so they're rougher than the peak. It's the total over all the ions that a collision gives, but leaves out excitation followed by autoionisation. Orbitals of like energies are listed together. Atoms beyond Ne have that basis uncontracted, and SBKJC core potentials, after Huo and Kim (Chem. Phys. Lett. 319, 576). Ionisation from those cores is left out.", "on_G₀W₀'s_levels": "The same sum, on ωB97X-D3(BJ)'s orbitals in that basis, with their binding energies from PySCF's G₀W₀ (density-fitted, by analytic continuation), and with no level moved. Each estimates a band of the photoelectron spectrum, without spin–orbit coupling, though beyond about 20 eV a real band often breaks up into satellites. Levels that DFT puts deeper than 40 eV only keep DFT's energies, and are marked so. A level's make-up is Löwdin's, in the free atoms' orbitals.", "dipole_and_polarisability": "ωB97M-V without its VV10 term, in PySCF, with all electrons in x2c-TZVPPall and diffuse functions. The polarisability is the electronic part alone, from the dipole in small static fields."}, "checks_against_measurements": ["On 1 measured peak cross section of a transition metal's compound, BEB on Hartree–Fock's levels is off by 0.30 Å² (2.0%), but that is too few to judge. BEB on G₀W₀'s levels is off by 9.7%.", "The rates, and the cross sections away from the peak, aren't checked.", "On 23 measured first photoelectron bands of transition metals' compounds (mostly closed shells), G₀W₀ is off by a mean of 0.25 eV (2.6%) and at most 0.7 eV, which passes the limit of 5% that was set beforehand. Their deeper levels aren't checked.", "On 16 measured polarisabilities (of hydrides, halides, three metallocenes and OsO4), ωB97M-V is off by a mean of 0.31 Å³ (3.6%), which passes the limit of 6% that was set beforehand, as do its trends. It had no case like this one, so this counts as unchecked."], "vertical_ionisation_energy_eV": {"ωB97M-V": 7.54, "PBE0-D3(BJ)": 7.04, "r²SCAN-D4": 6.74, "B2GP-PLYP-D3(BJ)": 7.53, "CCSD(T)": 7.59}, "Hartree–Fock_orbitals_[binding_eV,kinetic_eV,electrons]": [[8.5, 38.8, 2, "moved to the ionisation energy"], [8.8, 37.9, 2], [9.7, 36.3, 2], [11.4, 42.9, 4], [13.0, 41.4, 2], [13.5, 34.0, 4], [14.2, 27.2, 4], [15.8, 33.6, 4], [16.1, 33.5, 2], [16.3, 25.6, 4], [16.3, 28.4, 2], [16.7, 27.0, 2], [21.8, 39.6, 4], [25.4, 36.5, 4], [28.5, 49.4, 2], [31.0, 46.1, 4], [34.8, 35.9, 6], [59.6, 24.2, 2], [305.8, 436.0, 8], [421.6, 601.9, 6]], "BEB_cross_section_Å²": {"8 eV": 0.102, "10 eV": 0.795, "12 eV": 1.9, "15 eV": 4.08, "20 eV": 8.88, "30 eV": 15.8, "50 eV": 21.7, "70 eV": 23.0, "100 eV": 22.4, "200 eV": 17.9, "500 eV": 10.5, "1000 eV": 6.36}, "its_peak": {"eV": 75, "Å²": 23.0}, "BEB_rate_coefficient_for_Maxwellian_electrons_m³_per_s": {"kT = 2 eV": {"value": 1e-15, "with_the_methods'_highest_and_lowest_ionisation_energies": [1e-15, 1.5e-15]}, "kT = 3 eV": {"value": 6.4e-15, "with_the_methods'_highest_and_lowest_ionisation_energies": [6.4e-15, 7.8e-15]}, "kT = 5 eV": {"value": 3.5e-14, "with_the_methods'_highest_and_lowest_ionisation_energies": [3.5e-14, 3.9e-14]}, "kT = 10 eV": {"value": 1.7e-13, "with_the_methods'_highest_and_lowest_ionisation_energies": [1.6e-13, 1.7e-13]}}, "on_G₀W₀'s_levels": {"G₀W₀_levels_[binding_eV,kinetic_eV,electrons,make-up]": [[7.7, 39.7, 2, "74% N 2p"], [8.0, 38.7, 2, "64% N 2p"], [8.8, 37.2, 2, "86% N 2p"], [10.3, 44.6, 4, "51% N 2p"], [11.6, 42.4, 2, "68% N 2p"], [12.7, 34.4, 4, "51% C 2p, 33% H 1s"], [13.5, 27.8, 4, "59% C 2p, 38% H 1s"], [14.6, 34.9, 4, "46% C 2p, 30% N 2p"], [15.0, 25.9, 4, "54% C 2p, 26% H 1s"], [15.0, 33.9, 2, "51% N 2p, 30% H 1s"], [15.3, 27.9, 4, "47% C 2p, 27% H 1s"], [19.4, 40.6, 4, "32% H 1s, 24% C 2p"], [22.5, 37.7, 4, "48% C 2s, 32% H 1s"], [24.7, 50.1, 2, "58% N 2s, 30% H 1s"], [26.5, 46.9, 4, "38% N 2s, 28% C 2s"], [31.3, 35.6, 6, "93% Y 4p"], [52.6, 24.4, 2, "97% Y 4s", "DFT's"], [279.8, 435.6, 8, "99% C 1s", "DFT's"], [390.6, 601.4, 6, "100% N 1s", "DFT's"]], "BEB_cross_section_Å²": {"8 eV": 0.0676, "10 eV": 1.11, "12 eV": 2.6, "15 eV": 5.38, "20 eV": 11.1, "30 eV": 18.8, "50 eV": 25.0, "70 eV": 26.2, "100 eV": 25.3, "200 eV": 19.9, "500 eV": 11.6, "1000 eV": 7.02}, "its_peak": {"eV": 72, "Å²": 26.2}, "BEB_rate_coefficient_for_Maxwellian_electrons_m³_per_s": {"kT = 2 eV": 1.4e-15, "kT = 3 eV": 8.4e-15, "kT = 5 eV": 4.4e-14, "kT = 10 eV": 2e-13}, "agreement": "Its first level, at 7.70 eV, is 2% above ωB97M-V's vertical ionisation energy. Its peak is 14% above that on Hartree–Fock's levels, and its rate at kT = 3 eV is 31% above theirs."}, "in_ωB97M-V": {"dipole_moment_D": 0.06, "mean_polarisability_Å³": 18.5}, "atoms_in_ωB97X-D3(BJ)_Å": "Y 0.000 0.000 0.000; N -2.019 0.779 0.130; H -2.765 0.664 -0.547; H -2.413 1.336 0.881; C 1.806 -1.818 -2.059; N 0.561 -1.171 -1.712; C -0.457 -1.373 -2.723; H 1.695 -2.917 -2.174; H 2.232 -1.438 -3.011; H 2.564 -1.649 -1.273; H -0.707 -2.444 -2.871; H -1.397 -0.862 -2.436; H -0.163 -0.970 -3.715; C 2.764 0.024 1.775; N 1.384 0.415 1.590; C 0.894 1.220 2.690; H 2.914 -0.580 2.694; H 3.445 0.897 1.851; H 3.112 -0.587 0.924; H -0.163 1.508 2.521; H 1.465 2.163 2.820; H 0.929 0.685 3.662", "run_times": ["ωB97X-D3(BJ) relaxations of a neutral species, with its vibrations, and its single points in four functionals and with spin–orbit coupling, and its ions at that structure, its Hartree–Fock orbitals and its dipole in small fields, in PySCF (22 atoms): 1,394 s on 8 vCPUs (AMD EPYC).", "ωB97X-D3(BJ) single points of a neutral and its cation, with the neutral's Hartree–Fock orbitals and G0W0 levels, in PySCF (22 atoms): 194 s on 8 vCPUs (AMD EPYC)."]}